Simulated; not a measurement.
{"formula": "La2MgRh4Ga3", "space_group": "P-4m2", "property": "optical response and colour of a metal", "method": {"name": "r²SCAN", "program": "dft", "known_error": "In our tests on 21 metals, its reflectance near 633 nm missed the measured one by 4 percentage points in the median, but by 19 to 28 in copper, TiN and AuAl₂, and in an earlier test by 38 in VN."}, "notes": ["The spectrum is that of independent particles, without local fields or spin–orbit coupling. The free electrons' damping isn't calculated, but taken as 0.1 eV. The transitions between bands are smeared by 0.1 eV, and their lifetimes, which would smooth peaks and dips, are left out.", "A reflectance is a flat surface's at normal incidence, and the colour is that of its mirror reflection in daylight. They and ε are means over polarisations. The film is free-standing and has that mean ε, and the sunlight is AM1.5G. The sphere is far smaller than the wavelength, and a value for a range is a mean over photon energy. The dip is the lowest clear local minimum from 390 to 750 nm, and its place is only rough.", "r²SCAN misplaces the f levels of La, so the transitions from or to them are unreliable.", "The lowest plasmon is taken as the first energy at which ε₁ rises through zero with an ε₂ under 2, or under 5 if that zero is sharp. The strongest peak of energy loss can lie far higher. Over 8 eV ε₁ often grazes zero, so the plasmon can be many eV wide, and another zero could have counted. Its energy hasn't been tested against measurement."], "structure": {"cell": {"a": 4.295, "c": 10.358}, "sites": [["La", "2g", 0, 0.5, 0.2644], ["Mg", "1a", 0, 0, 0], ["Rh", "1c", 0.5, 0.5, 0.5], ["Rh", "1d", 0, 0, 0.5], ["Rh", "2g", 0, 0.5, 0.8614], ["Ga", "1b", 0.5, 0.5, 0], ["Ga", "2g", 0, 0.5, 0.6193]], "relaxed_in": "r²SCAN", "starting_structure": "a calculated one from the Alexandria database"}, "values": {"unscreened_plasma_energy_of_free_electrons_eV": 3.4, "least_unscreened_plasma_energy_over_polarisations_eV": 3.03, "polarisation_of_plasmon_and_onset": "across c", "lowest_plasmon_eV": 12.91, "interband_onset_eV": null, "reflectance_percent": {"450 nm": 57, "550 nm": 55, "633 nm": 53, "650 nm": 53}, "permittivity_at_633_nm": {"ε1": 1.3, "ε2": 20}, "dip_in_reflectance": {"wavelength_nm": 650, "reflectance_percent": 53}, "interband_ε2": {"0.5 eV": 57, "0.75 eV": 51, "1 eV": 35, "1.25 eV": 29, "1.5 eV": 25, "2 eV": 21, "3 eV": 13, "5 eV": 5.4}, "colour_CIELAB": {"L*": 79, "a*": -1, "b*": -2, "C*": 3}, "sunlight_absorbed_by_an_opaque_piece_percent": 41, "daylight_through_a_10_nm_film_percent": 21, "width_of_hyperbolic_range_eV": 0.0, "absorption_of_a_small_sphere_in_water_um2_per_um3": {"400 to 700 nm": 15, "700 to 1350 nm": 5.2}, "mean_interband_ε2_from_800_to_2500_nm": 39}, "ground_state": {"method": "r²SCAN", "program": "dft", "energy_above_hull_meV_per_atom": 0, "magnetic_order": "none"}, "notes_on_the_results": {"notes": ["The free electrons' plasma energy is 3.40 eV (3.6 across c and 3.0 along c). The plasmon is given for light polarised across c, where the crystal conducts best. That polarisation's ε₁ first rises through zero at 0.77 eV, but with an ε₂ of 35 that is too damped to count as a plasmon. The lowest zero that is sharp, or has little loss, is the plasmon at 12.91 eV.", "For light polarised across c, the ε₂ of the transitions between bands is already over 1 at 0.3 eV, the lowest energy that is looked at, so no onset is given. A clear window, in which it stays under 1 just above the plasmon, is looked for only where the plasmon lies under 5 eV.", "At 633 nm, depending on the polarisation, it reflects 54% across c and 49% along c, a contrast of 5 points.", "The absorption of a small sphere of it in water has no strong, clear peak between 0.5 and 5 eV, but rises to 92 μm² per μm³ by 5 eV. The sphere's plasmon needs ε₁ near −3.5 and a small ε₂.", "From 5.90 eV to 7.54 eV, ε₁ is negative for one polarisation and positive for another, and that is the widest of several such stretches. But to count as hyperbolic it has to be larger in size than ε₂ in both, and no such range is 0.05 eV wide. Within that stretch it comes nearest at 6.72 eV, where ε is 1.3 + 4.0i across c and −1.2 + 3.8i along c."]}, "run_times": {"this_property": ["r²SCAN single point with independent-particle optics (10 atoms, 294 k-points, 147-point k-mesh for the optics, 173 bands, k·p interpolation between the k-points): 1.8 min on 4 vCPUs (AMD EPYC)."]}}